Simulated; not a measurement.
{"formula": "Pd9Pt2Zn", "space_group": "P4/mmm", "property": "magnetic ground state among collinear orders", "method": {"name": "r²SCAN", "program": "dft", "known_error": "On metals with no moment on V to Ni or in an f shell in our tests, it told rightly whether a magnet has a net moment or is an antiferromagnet in 4 of 7, gave moments to 7 of 18 that have no magnetic order, and made weak magnets' moments several times too large. Its competing phases and elements may have used any of our builds. Put on one zero, their energies agreed within 0.13 meV per atom in nine of ten, but about one magnetic run in fifty ended in another state."}, "notes": ["The moments are spins alone, and a site's is that within a sphere whose radius is about 0.4 of its atom's shortest bond.", "A label such as Pd1 counts that element's sites, in the structure's order.", "The values with spin–orbit coupling rest on a further run, with no atom moved and the spins started along c. All the others leave it out."], "caution": "Some of these results are doubtful; see the notes after them.", "structure": {"cell": {"a": 3.891, "c": 11.769}, "sites": [["Pd", "1a", 0, 0, 0], ["Pd", "2e", 0, 0.5, 0.5], ["Pd", "2g", 0, 0, 0.3301], ["Pd", "4i", 0, 0.5, 0.1623], ["Pt", "2h", 0.5, 0.5, 0.3334], ["Zn", "1c", 0.5, 0.5, 0]], "relaxed_in": "r²SCAN", "starting_structure": "a calculated one from the Alexandria database"}, "values": {"magnetic_order": "ferromagnetic", "kind_of_order_is_decided_in_this_method": false, "net_moment_μB_per_formula_unit": 2.83, "magnetisation_T": 0.19, "site_moments_μB": {"Pd1": 0.2, "Pd2": 0.39, "Pd3": 0.22, "Pd4": 0.22, "Pt": 0.35}, "spin_polarisation_at_fermi_level_percent": -31, "with_spin_orbit": {"sizes_of_spin_moments_μB": {"Pd": 0.15, "Pt": 0.18}, "net_spin_moment_μB_per_formula_unit": 1.64}, "without_it_on_the_same_k_points": {"sizes_of_spin_moments_μB": {"Pd": {"from": 0.22, "to": 0.42}, "Pt": 0.37}, "net_spin_moment_μB_per_formula_unit": 3.11}, "list_of_orders": [{"order": "parallel spins", "energy_meV_per_magnetic_atom": 0}, {"order": "another order (0.3 μB on only 4/9 of the Pd)", "energy_meV_per_magnetic_atom": 0.5}, {"order": "no moments", "energy_meV_per_magnetic_atom": 2.6}]}, "ground_state": {"method": "r²SCAN", "program": "dft", "energy_above_hull_meV_per_atom": 13}, "notes_on_the_results": {"notes": ["By their coarse meshes of k-points, the list's energies can be several meV off.", "The polarisation is averaged over about 0.1 eV, and is negative since it favours the minority spin.", "The magnetic order is undecided, since the lowest states are too close to rank with confidence. One of them has opposed spins and no net moment, and the values are for another. DFT often gives a metal weak moments that the real one lacks, so this one's may not be real.", "This is the lowest state found from 13 collinear starts. The list's distances and energies, per Pd or Pt atom, are from rougher runs with fewer k-points, on the structure relaxed from parallel spins. With the full k-points, and relaxed only where that promised a gain, the best other state lies 1.3 meV per Pd or Pt atom higher."]}}